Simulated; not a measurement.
{"formula": "C22H30Cl4N8Pd", "space_group": "P-1", "property": "electric field gradients and quadrupole couplings", "method": {"name": "r²SCAN+rVV10", "program": "dft", "known_error": "In our tests on 74 crystals, 83 quadrupole couplings of various elements lay typically 10% from the measured ones, and within 25% four times in five, though small ones can be far off."}, "notes": ["The gradients are for atoms at rest. Vzz is the tensor's principal value of largest size. A coupling is the size of eQVzz/h, for the isotope's tabulated quadrupole moment Q (Stone, IAEA, INDC(NDS)-0833, 2021). A site's number counts its element's sites in the structure's order.", "Our tests had no ²H, and no ¹⁴N in a molecule. Where water or a CH₃, NH₃ or NH₄ group turns, a measured coupling is an average, and can be far smaller.", "The remaining notes are on the crystal's structure and ground state.", "In a crystal of molecules, the gap in r²SCAN+rVV10 was typically 35 to 45% narrower than by G₀W₀ in our tests."], "caution": "Some of these results are doubtful; see the notes after them.", "structure": {"cell": {"a": 8.153, "b": 8.837, "c": 10.496, "alpha": 90.49, "beta": 108.81, "gamma": 113.3}, "sites": [["Pd", "1a", 0, 0, 0], ["C", "2i", 0.151, 0.3403, 0.5694], ["C", "2i", 0.1825, 0.2409, 0.4669], ["C", "2i", 0.2155, 0.6798, 0.0595], ["C", "2i", 0.2212, 0.1018, 0.5171], ["C", "2i", 0.2487, 0.7574, 0.8357], ["C", "2i", 0.2829, 0.6904, 0.7353], ["C", "2i", 0.2834, 0.5292, 0.8949], ["C", "2i", 0.3121, 0.8747, 0.2729], ["C", "2i", 0.3229, 0.749, 0.359], ["C", "2i", 0.3338, 0.4368, 0.6901], ["C", "2i", 0.3564, 0.849, 0.1452], ["N", "2i", 0.2501, 0.6554, 0.9341], ["N", "2i", 0.2509, 0.9903, 0.5568], ["N", "2i", 0.3037, 0.5489, 0.7742], ["N", "2i", 0.3315, 0.6457, 0.424], ["H", "2i", 0.0396, 0.258, 0.6046], ["H", "2i", 0.0565, 0.1896, 0.3738], ["H", "2i", 0.0699, 0.6708, 0.0297], ["H", "2i", 0.103, 0.4286, 0.5154], ["H", "2i", 0.1692, 0.872, 0.2451], ["H", "2i", 0.2247, 0.5773, 0.1145], ["H", "2i", 0.2218, 0.8665, 0.8444], ["H", "2i", 0.2937, 0.7308, 0.6407], ["H", "2i", 0.286, 0.4263, 0.9494], ["H", "2i", 0.3013, 0.3217, 0.4373], ["H", "2i", 0.344, 0.9485, 0.0868], ["H", "2i", 0.378, 0.3536, 0.7546], ["H", "2i", 0.4136, 0.9967, 0.3332], ["H", "2i", 0.4497, 0.5135, 0.6566], ["H", "2i", 0.503, 0.8617, 0.1732], ["Cl", "2i", 0.1421, 0.0988, 0.8413], ["Cl", "2i", 0.2044, 0.2517, 0.1429]], "relaxed_in": "r²SCAN+rVV10", "starting_structure": "a measured one from the Crystallography Open Database"}, "values": {"sites": {"Pd": {"Vzz_1e21_V_per_m2": null}, "C1": {"Vzz_1e21_V_per_m2": -1.34, "asymmetry": 0.76}, "C2": {"Vzz_1e21_V_per_m2": 2.13, "asymmetry": 0.47}, "C3": {"Vzz_1e21_V_per_m2": 3.94, "asymmetry": 0.22}, "C4": {"Vzz_1e21_V_per_m2": -4.14, "asymmetry": 0.02}, "C5": {"Vzz_1e21_V_per_m2": -2.91, "asymmetry": 0.29}, "C6": {"Vzz_1e21_V_per_m2": -2.71, "asymmetry": 0.34}, "C7": {"Vzz_1e21_V_per_m2": -1.99, "asymmetry": 0.3}, "C8": {"Vzz_1e21_V_per_m2": 2.15, "asymmetry": 0.54}, "C9": {"Vzz_1e21_V_per_m2": -4.12, "asymmetry": 0.01}, "C10": {"Vzz_1e21_V_per_m2": 4.01, "asymmetry": 0.22}, "C11": {"Vzz_1e21_V_per_m2": -1.28, "asymmetry": 0.87}, "N1": {"Vzz_1e21_V_per_m2": -4.14, "asymmetry": 0.07, "isotope": "14N", "quadrupole_coupling_size_MHz": 2.05, "highest_NQR_line_MHz": 1.57}, "N2": {"Vzz_1e21_V_per_m2": -7.66, "asymmetry": 0.07, "isotope": "14N", "quadrupole_coupling_size_MHz": 3.79, "highest_NQR_line_MHz": 2.91}, "N3": {"Vzz_1e21_V_per_m2": -3.95, "asymmetry": 0.12, "isotope": "14N", "quadrupole_coupling_size_MHz": 1.95, "highest_NQR_line_MHz": 1.52}, "N4": {"Vzz_1e21_V_per_m2": -7.81, "asymmetry": 0.07, "isotope": "14N", "quadrupole_coupling_size_MHz": 3.86, "highest_NQR_line_MHz": 2.96}, "H1": {"Vzz_1e21_V_per_m2": 2.73, "asymmetry": 0.03, "isotope": "2H", "quadrupole_coupling_size_MHz": 0.189, "highest_NQR_line_MHz": 0.143}, "H2": {"Vzz_1e21_V_per_m2": 2.69, "asymmetry": 0.05, "isotope": "2H", "quadrupole_coupling_size_MHz": 0.186, "highest_NQR_line_MHz": 0.142}, "H3": {"Vzz_1e21_V_per_m2": 2.57, "asymmetry": 0.07, "isotope": "2H", "quadrupole_coupling_size_MHz": 0.178, "highest_NQR_line_MHz": 0.136}, "H4": {"Vzz_1e21_V_per_m2": 2.75, "asymmetry": 0.06, "isotope": "2H", "quadrupole_coupling_size_MHz": 0.19, "highest_NQR_line_MHz": 0.145}, "H5": {"Vzz_1e21_V_per_m2": 2.54, "asymmetry": 0.04, "isotope": "2H", "quadrupole_coupling_size_MHz": 0.175, "highest_NQR_line_MHz": 0.133}, "H6": {"Vzz_1e21_V_per_m2": 2.58, "asymmetry": 0.09, "isotope": "2H", "quadrupole_coupling_size_MHz": 0.178, "highest_NQR_line_MHz": 0.137}, "H7": {"Vzz_1e21_V_per_m2": 2.71, "asymmetry": 0.1, "isotope": "2H", "quadrupole_coupling_size_MHz": 0.187, "highest_NQR_line_MHz": 0.145}, "H8": {"Vzz_1e21_V_per_m2": 2.85, "asymmetry": 0.07, "isotope": "2H", "quadrupole_coupling_size_MHz": 0.197, "highest_NQR_line_MHz": 0.151}, "H9": {"Vzz_1e21_V_per_m2": 2.64, "asymmetry": 0.11, "isotope": "2H", "quadrupole_coupling_size_MHz": 0.183, "highest_NQR_line_MHz": 0.142}, "H10": {"Vzz_1e21_V_per_m2": 2.71, "asymmetry": 0.04, "isotope": "2H", "quadrupole_coupling_size_MHz": 0.187, "highest_NQR_line_MHz": 0.142}, "H11": {"Vzz_1e21_V_per_m2": 2.65, "asymmetry": 0.04, "isotope": "2H", "quadrupole_coupling_size_MHz": 0.183, "highest_NQR_line_MHz": 0.139}, "H12": {"Vzz_1e21_V_per_m2": 2.7, "asymmetry": 0.09, "isotope": "2H", "quadrupole_coupling_size_MHz": 0.187, "highest_NQR_line_MHz": 0.144}, "H13": {"Vzz_1e21_V_per_m2": 2.73, "asymmetry": 0.05, "isotope": "2H", "quadrupole_coupling_size_MHz": 0.189, "highest_NQR_line_MHz": 0.144}, "H14": {"Vzz_1e21_V_per_m2": 2.68, "asymmetry": 0.08, "isotope": "2H", "quadrupole_coupling_size_MHz": 0.185, "highest_NQR_line_MHz": 0.143}, "H15": {"Vzz_1e21_V_per_m2": 2.66, "asymmetry": 0.02, "isotope": "2H", "quadrupole_coupling_size_MHz": 0.184, "highest_NQR_line_MHz": 0.139}, "Cl1": {"Vzz_1e21_V_per_m2": 17.8, "asymmetry": 0.22, "Vzz_axis": "towards a neighbouring Pd", "isotope": "35Cl", "quadrupole_coupling_size_MHz": 35.2, "highest_NQR_line_MHz": 17.7}, "Cl2": {"Vzz_1e21_V_per_m2": 18.5, "asymmetry": 0.23, "Vzz_axis": "towards a neighbouring Pd", "isotope": "35Cl", "quadrupole_coupling_size_MHz": 36.6, "highest_NQR_line_MHz": 18.5}}}, "ground_state": {"method": "r²SCAN+rVV10", "program": "dft", "energy_above_hull_meV_per_atom": 232, "magnetic_order": "none"}, "notes_on_the_results": {"notes": ["In 10²¹ V/m², Vzz comes out as −16.5 (asymmetry 0.04) at Pd. That isn't given as a value, since it's what is left of large parts that cancel, on which our codes have disagreed.", "By Löwdin's projections, Cl1's p orbital along the axis of Vzz holds 1.65 electrons, and the two across it 1.94 each on average; Cl2's p orbital along the axis of Vzz holds 1.64 electrons, and the two across it 1.96 each on average. These counts move charge from anions to cations, so they compare only between sites with like neighbours, and to about 0.03 electron. In our tests such counts followed large changes of a gradient, but not always those of about 10%.", "Where the asymmetry is near 1, Vzz's sign and axis say little.", "The remaining notes are on the crystal's structure and ground state.", "Its volume ends 5% smaller than in the measured structure from which it began. The calculation leaves out thermal and zero-point expansion."]}, "run_times": {"this_property": ["r²SCAN+rVV10 single point with electric field gradients (65 atoms, 60 k-points): 15 s on 16 vCPUs (AMD EPYC).", "r²SCAN+rVV10 single point (65 atoms, 60 k-points): 22 s on 16 vCPUs (AMD EPYC).", "Together these used 9.9 vCPU-minutes."]}}